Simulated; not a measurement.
{"formula": "Co2PdPt8", "space_group": "C2/m", "property": "a calculation that gave no result", "of": {"calculation": "small strains"}, "method": {"name": "small strains, for the crystal as relaxed in r²SCAN", "program": "The DFT code for the ground state"}, "notes": ["The remaining notes are on the crystal's structure and ground state.", "r²SCAN puts the magnetic metals Cr, Fe and Co too low in energy beside many of their compounds, so one that has been made can seem unstable, most of all where that element is among its competing phases.", "r²SCAN can give a metal moments that are too large, or that the real one lacks, and can choose the wrong order."], "structure": {"cell": {"a": 14.081, "b": 3.856, "c": 6.15, "beta": 105.06}, "sites": [["Co", "4i", 0.2716, 0, 0.3651], ["Pd", "2a", 0, 0, 0], ["Pt", "4i", 0.098, 0, 0.4583], ["Pt", "4i", 0.1828, 0, 0.9146], ["Pt", "4i", 0.357, 0, 0.8012], ["Pt", "4i", 0.4508, 0, 0.2755]], "relaxed_in": "r²SCAN", "starting_structure": "a calculated one from the Alexandria database"}, "ground_state": {"method": "r²SCAN", "program": "dft", "energy_above_hull_meV_per_atom": 23, "magnetic_order": "ferromagnetic"}, "notes_on_the_results": {"notes": ["A strained cell's electrons did not reach self-consistency."]}, "run_times": {"this_calculation": ["r²SCAN relaxation in a fixed cell for the elastic constants, 8 runs (11 atoms, 1,521 k-points, spin-polarised): from 92 s (3 steps) to 5.3 min (5 steps) on 16 vCPUs, summing to 26 min.", "r²SCAN relaxation in a fixed cell for the elastic constants (11 atoms, 1,521 k-points, spin-polarised, 6 steps): 28 min on 16 vCPUs (Intel Xeon).", "r²SCAN relaxation in a fixed cell for the elastic constants, with its SCF unconverged, 4 runs (11 atoms, 1,521 k-points, spin-polarised): 9.7 to 27 min each on 16 vCPUs, summing to 79 min.", "Together these used 36 vCPU-hours."]}}